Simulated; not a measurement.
{"formula": "Tl3PS4", "space_group": "Pnma", "property": "spin–orbit splittings at the band edges", "method": {"name": "r²SCAN with spin–orbit coupling", "program": "dft", "known_error": "In our tests on 11 semiconductors with no atom heavier than tellurium, r²SCAN's split-off energies were typically 5% under the measured ones (in Carrier and Wei, arXiv:cond-mat/0403409), while its gaps are usually too narrow, and its spin splittings have had only one test against measurement (Sakano et al., arXiv:1205.3005)."}, "notes": ["The bands, and so the gap, were made self-consistent with spin–orbit coupling, with no atom moved.", "The crystal has an inversion, which with time reversal keeps every level twofold, so no band's spins are split.", "Coordinates of k are in the reciprocal axes of the conventional cell.", "The remaining notes are on the crystal's structure and ground state.", "The gap in r²SCAN+rVV10 is typically 20 to 30% too narrow, by our tests.", "With spin–orbit coupling a gap in r²SCAN+rVV10 is usually too narrow, so it needn't be nearer the real one than the gap without."], "caution": "The crystal's structure or ground state is in some doubt; see the notes after the results.", "structure": {"cell": {"a": 8.758, "b": 10.754, "c": 8.992}, "sites": [["Tl", "4c", 0.1172, 0.25, 0.1114], ["Tl", "8d", 0.0571, 0.5474, 0.3029], ["P", "4c", 0.2222, 0.25, 0.5284], ["S", "4c", 0.0068, 0.25, 0.4396], ["S", "4c", 0.2003, 0.25, 0.7576], ["S", "8d", 0.161, 0.5939, 0.9659]], "relaxed_in": "r²SCAN+rVV10", "starting_structure": "a measured one from the Crystallography Open Database"}, "values": {"r²SCAN_gap_without_the_coupling_eV": 2.23, "r²SCAN_gap_with_the_coupling_eV": 2.06, "valence_top_at": "near k = (0, 0, 0.17)", "conduction_bottom_at": "near k = (0.25, 0, 0)", "valence_spin_splitting_meV": 0, "valence_spin_splitting_coefficient_α_eV_Å": 0, "conduction_spin_splitting_meV": 0, "conduction_spin_splitting_coefficient_α_eV_Å": 0}, "measured": ["Measured: band gap 2.0 eV (from S K emission and absorption edges, error 0.2 eV, X-ray emission and absorption).", "Measured: band gap 2.2 eV (from P K emission and absorption edges, error 0.3 eV, X-ray emission and absorption)."], "ground_state": {"method": "r²SCAN+rVV10", "program": "dft", "energy_above_hull_meV_per_atom": 0, "magnetic_order": "none"}, "notes_on_the_results": {"notes": ["Without the coupling, neither edge is a threefold level that lies clear of the other bands, so no split-off energy is given.", "The remaining notes are on the crystal's structure and ground state.", "The ground state's band edges weren't searched for again with spin–orbit coupling, so its gap with that may be too wide."]}, "run_times": {"this_property": ["r²SCAN single point (32 atoms, 3×3×3 k-mesh): 20 s on 4 vCPUs (AMD EPYC).", "r²SCAN single point (32 atoms, 54 k-points): 8 s on 16 vCPUs (AMD EPYC).", "r²SCAN single point with band energies, 2 runs (32 atoms, 3×3×3 k-mesh): 11 s (bands at 17 k-points) and 36 s (bands at 48 k-points) on 16 vCPUs.", "r²SCAN+SOC single point with band energies (32 atoms, 3×3×3 k-mesh, with a search for the band edges over many further k-points): 36 s on 16 vCPUs (AMD EPYC).", "Together these used 26 vCPU-minutes."]}}